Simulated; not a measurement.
{"film": "amorphous In–Ga–Zn oxide (In:Ga:Zn = 3:1:1)", "defect": "one H in an oxygen vacancy", "method": "Plane-wave PAW DFT in VASP 6.6.1, with the potentials In_d, Ga_d_GW, Zn, O and H, at 450 eV, in a periodic amorphous cell of about 72 metal atoms, made self-consistent at the one k-point (¼, ¼, ¼). Each run begins with a rough one in PBEsol, which in a charged cell gives a BRMIX warning, as it starts from neutral atoms. Every run is a single point at a structure that r²SCAN relaxed in our DFT code, in a cell that a learned potential had quenched. A defect's structure is a minimum from a search about one site. It needn't be the lowest there, nor its charge the stable one. The cell has one defect for about 100 O, and a uniform background cancels any charge. Its O are matched to the perfect film's by the least movement, which also names any vacant site, and a distance from the defect is from the nearest of that site and its H. r²SCAN and LAK are meta-GGAs, and HSE06 is a screened hybrid. A shift is a core electron's binding energy, as XPS sees it, less its element's mean in the perfect cell. An initial-state shift has no hole, and is that of the depth of r²SCAN's 1s level, for the metals too. A shift with the hole comes from the cost in total energy of taking an electron from one atom's O 1s, In 3d, Ga 2p or Zn 2p shell and out of the cell, while the valence electrons relax, without spin, and the atoms and the other core electrons are held. That cost less the 1s level's depth is set against its mean over eight O, or two atoms of that metal, drawn at random from the perfect cell, and the difference is added to the initial-state shift. A defect's cell is aligned with the perfect one on the levels of the half of the atoms that lie furthest from the defect. The atoms described are any hydroxyl's O, the nearest metal to any H on metal and, where electrons are trapped, the nearby metal or pair of metals whose spheres gain most s electrons in r²SCAN. Beside an H, those must also match the metals that hold the electrons in our DFT code. If that leaves no O or no metal, the most changed one is added, which is that within 4 Å whose 1s level the defect moves most, up or down. In, Ga and Zn count as bonded to O within 2.65, 2.35 and 2.5 Å, and to H within 2.45, 2.2 and 2.25, and H to O within 1.3.", "film's_making": "The film is modelled by 8 cubic, periodic and stoichiometric cells of 168 atoms, with no surface and no hydrogen of their own. A learned potential cooled each from a melt, at 10 K/ps from 1,900 to 700 K, at no pressure. r²SCAN relaxed the cells to zero pressure, though a cube keeps a shear stress of about 1 GPa, and aged them: it put a vacancy (neutral, and +2) or a proton at each O, or a hydride beside each metal atom, relaxed, undid that and relaxed again, and kept any form that was over 0.04 eV lower with no O–O or metal–metal bond. A wider search can still find lower ones. A sputtered or ALD film isn't made so, and its structure may differ.", "known_errors": "An initial-state shift can have the wrong sign beside a defect: in our first 450 or so defects, r²SCAN's hole added 0.4 to 1.0 eV at a hydroxyl, and took 0.3 to 1.0 eV from a metal with trapped electrons, 0.2 ± 0.1 from a hydride's metal and 0.1 ± 0.2 from an O beside a vacancy. Beside a charged defect that was alone, with no free carriers, the shifts would be roughly 0.2 eV higher for each positive charge and lower for each negative one, which can be 100% of them, and that isn't added. The few drawn atoms leave the zero of the shifts with a hole unsure by about 0.04 eV, or 8% of a shift of 0.5 eV. In five defects' cells, a cutoff of 600 eV or four k-points moved r²SCAN's shifts by at most 0.01 eV, or 2% of their mean size. Between gases, such shifts were within about 5% of those of PySCF with all electrons, though each metal had only two or three gases. No larger cell was tried, and no second code has repeated a film.", "lab_check": "Against hydroxyls' measured O 1s shifts in eight crystalline hydroxides and oxyhydroxides, r²SCAN's were 14% (0.16 eV) off on average, mostly too small, which passes our bar of 25%. LAK's and HSE06's were 12% off. In amorphous InGaZnO₄, ZnGa₂O₄ and ZnAl₂O₄, seven separations of O 1s from a metal's line, less the same in that metal's own oxide, were 92% (0.23 eV) off in r²SCAN, which misses that bar, though the sources themselves scatter by 0.1 to 0.3 eV. The shifts of metal–metal bonds in GaSe and InSe had the right sign and were 33% too small, but are too few for a test. No shift at a vacancy or a hydride was checked.", "series": "XPS shifts: single H atoms in oxygen vacancies in amorphous In–Ga–Zn oxide (In:Ga:Zn = 3:1:1)", "cell": {"name": "cell 4, site 114, from a later search", "atoms_with_no_defect": "In42 Ga14 Zn14 O98", "side_Å": 13.01, "film's_density_g/cm³": 6.27}, "charge": "−1", "hydrogen_is": "H on metal", "metals_about_the_vacant_site_in_the_perfect_film": "In2Zn", "atoms_within_4_Å_of_the_defect_or_described_below,_by_their_numbers_in_this_cell,_xyz_in_Å": "the vacant site: -0.37 -0.95 -1.93; H 167: 0.00 0.00 0.00; In 5: 0.59 -1.58 -3.01; Zn 66: -0.47 -1.70 -0.42; In 28: -1.30 0.75 1.00; In 25: -2.52 0.12 -2.04; O 120: 2.45 -0.07 0.09; O 81: -2.31 -0.98 -0.23; O 71: 0.56 -2.08 1.35; O 95: 0.19 2.37 1.12; Ga 43: 2.22 -1.27 1.46; O 156: -2.29 1.76 -0.72; O 70: -1.94 0.71 -3.95; In 33: 2.22 1.86 1.03; O 130: 0.96 -0.23 -4.60; O 129: -2.12 -3.47 -2.79; Ga 46: -0.61 -4.19 -2.12; O 126: 2.79 -1.44 -2.54; O 114: -0.71 -0.09 3.18; O 72: -0.79 -3.76 -0.30; Zn 60: -0.76 3.06 -0.93; O 117: -0.06 -2.81 -4.66; O 83: 0.68 2.69 -2.14; O 91: 2.37 0.34 2.69; O 88: 1.28 -4.14 -2.40; In 18: 1.20 1.73 -3.88; Zn 58: -2.00 -3.01 -4.67; O 118: -2.25 2.00 2.39; In 10: 3.65 0.39 -1.52; O 109: -4.34 -0.87 -2.20", "about_this_form": ["In r²SCAN this form's highest filled level lies over the conduction edge or within 0.3 eV of it, so in a larger cell the band may take its electrons.", "Its H is bonded as at charge +1, and metals nearby trap the two further electrons. Except in Ga-rich films with no In, such forms nearly always lie over their site's form at +1 in HSE06, even with the Fermi level at the conduction edge."], "atoms": [{"line": "O 1s of atom 95", "is": "the most changed O within 4 Å", "neighbours_(and_how_many_O_each_metal_has)": "In at 2.09 Å (6 O), In at 2.21 Å (5 O), In at 2.22 Å (6 O), Zn at 2.37 Å (5 O)", "from_the_defect_Å": 2.62, "in_the_perfect_film": "In at 2.10 Å (6 O), In at 2.12 Å (5 O), In at 2.36 Å (6 O), Zn at 2.40 Å (5 O)", "moved_from_there_Å": 0.21, "initial-state_shift_in_r²SCAN_eV": -0.37, "of_which_the_change_from_the_perfect_film_eV": -0.34, "shift_with_the_hole_eV": {"r²SCAN": -0.64, "LAK": -0.66, "HSE06": -0.65}}, {"line": "In 3d of atom 28", "is": "the nearest metal to an H on metal", "neighbours": "O at 2.10, 2.21, 2.23, 2.35 and 2.40 Å; H at 1.81 Å; nearest metal Zn at 2.95 Å", "from_the_defect_Å": 1.81, "in_the_perfect_film": "O at 2.06, 2.07, 2.12, 2.21 and 2.35 Å; nearest metal Zn at 3.06 Å", "moved_from_there_Å": 0.18, "initial-state_shift_in_r²SCAN_eV": 0.14, "of_which_the_change_from_the_perfect_film_eV": -0.14, "shift_with_the_hole_eV": {"r²SCAN": -0.14, "LAK": -0.16, "HSE06": -0.16}}, {"line": "In 3d of atom 5", "is": "a metal with a share of the trapped electrons", "neighbours": "O at 2.12, 2.16 and 2.25 Å; nearest metal Zn at 2.80 Å", "from_the_defect_Å": 1.58, "in_the_perfect_film": "O at 2.06, 2.06, 2.11, 2.16 and 2.17 Å; nearest metal Ga at 3.13 Å", "moved_from_there_Å": 0.48, "s_electrons_gained_in_r²SCAN": 0.2, "initial-state_shift_in_r²SCAN_eV": 0.18, "of_which_the_change_from_the_perfect_film_eV": 0.56, "shift_with_the_hole_eV": {"r²SCAN": -0.43, "LAK": -0.44, "HSE06": -0.48}}], "other_atoms_within_4_Å": {"columns": "the atom (and its neighbours), its distance from the defect in Å, its initial-state shift in r²SCAN, and the change in that from the perfect film, in eV", "rows": ["Zn 66 (3 O and 1 H, was 4 O) 1.69 0.60 0.57", "In 25 (4 O, was 5 O) 2.41 0.26 0.48", "O 120 (In2Ga) 2.45 -0.09 -0.05", "O 81 (In2Zn2) 2.52 -0.35 -0.24", "O 71 (In2GaZn) 2.54 0.09 -0.21", "Ga 43 (4 O) 2.95 0.38 -0.01", "O 156 (In2Zn2) 2.97 0.04 0.03", "O 70 (In3Zn) 3.05 0.09 0.29", "In 33 (6 O) 3.07 0.23 -0.01", "O 130 (In3Zn) 3.07 0.37 0.00", "O 129 (GaZn2) 3.18 -0.24 -0.13", "Ga 46 (4 O) 3.25 -0.07 -0.03", "O 126 (In4) 3.25 0.06 -0.09", "O 114 (In3Ga) 3.26 0.21 -0.05", "O 72 (InGaZn2) 3.27 0.21 -0.26", "Zn 60 (5 O) 3.29 -0.20 0.12", "O 117 (In2Zn) 3.32 -0.54 0.00", "O 83 (In2Zn) 3.50 -0.28 0.10", "O 91 (In2Ga2) 3.60 0.53 -0.01", "O 88 (InGa2, was In2Ga) 3.62 0.22 -0.06", "In 18 (5 O) 3.67 -0.05 0.07", "Zn 58 (4 O) 3.79 -0.03 0.07", "O 118 (In4) 3.84 0.00 -0.05", "In 10 (5 O) 3.97 0.11 -0.01", "O 109 (In2Zn) 3.98 -0.52 -0.09"]}, "initial-state_shifts_in_r²SCAN_of_the_cell's_97_O": {"mean_change_from_the_perfect_film_of_the_17_within_4_Å_eV": -0.07, "greatest_eV": {"here": 0.77, "at_the_same_sites_in_the_perfect_film": 0.81}, "number_over_+0.8_eV": {"here": 0, "at_the_same_sites_in_the_perfect_film": 1}}, "rough_addition_to_the_shifts_beside_the_defect_if_it_were_alone,_with_no_background_or_free_carriers,_as_a_point_charge_in_the_film's_calculated_static_permittivity_eV": -0.19, "mean_seconds_for_one_hole_on_16_vCPUs,_with_the_last_two_starting_from_r²SCAN's_orbitals": {"the start in PBEsol": 297, "r²SCAN": 408, "LAK": 520, "HSE06": 2731}, "run_times": ["r²SCAN ground state, with core levels and field gradients, in VASP, 2 runs (168 atoms): 504 to 842 s each on 16 vCPUs (AMD EPYC, Intel Xeon).", "single points with a core hole in r²SCAN, then LAK, then HSE06, in VASP, 3 runs (168 atoms): 2,604 to 5,303 s each on 16 vCPUs (AMD EPYC, Intel Xeon).", "LAK ground state, with core levels and field gradients, in VASP (168 atoms): 868 s on 16 vCPUs (AMD EPYC).", "HSE06 ground state, with core levels and field gradients, in VASP (168 atoms): 2,936 s on 16 vCPUs (Intel Xeon)."]}